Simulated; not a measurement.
{"material": "amorphous Hf₉₃Zr₇ oxide", "family": "amorphous high-κ oxides", "design": {"base": "Hf", "second": "Zr", "second_percent": 7, "third": null, "third_percent": 0, "fourth": null, "fourth_percent": 0, "nitrogen": 0}, "nominal_atomic_percent": {"Hf": 31.0, "O": 66.67, "Zr": 2.33}, "method": "One cell of this glass, which learned potentials quenched from the melt and DFT then relaxed. One cell's values scatter about the glass's. Springs kept the hot anions from pairing. So fast a quench leaves more disorder than a real glass has, and the composition may really crystallise or unmix. VASP then calculated the cells in r²SCAN+rVV10 at one k-point, without spin. A cell counts as relaxed if no force is over 0.15 eV/Å. A learned potential proposes how the ions follow a strain or a field, and directions in which it slides are pinned. That can leave one cell's modulus a fifth too high. The moduli are Voigt's averages, an upper bound. Neighbours are counted within 1.32 times the cation's usual distance to its three nearest anions, and their means are over the cations. The mean bond length averages each kind of bond's median. The formation energy is from the elements' crystals and molecules, whose runs had their own cutoff and k-meshes, with no correction. The electrons' responses are plain r²SCAN's. The spectrum is of independent electrons on a finer mesh, with the empty bands raised by HSE06's shift. Tauc's line is fitted where α is 30,000 to 200,000 per cm, and no gap is given where it ends well below the cells' lowest transitions. The index is at 633 nm, from ε∞ in a finite field, with that spectrum's dispersion.", "check_against_measurements": {"summary": "Against measurements on dense films and bulk glasses of oxides and oxynitrides, this method's mean error, and its root-mean-square error in a change, were: density 1% low and 5% (45 cases); Young's modulus 18% low and 21% (29 cases); index 1% high and 3% (34 cases); dielectric constant κ 3% low and 37% (76 cases); Tauc gap 13% low and 23% (31 cases, and 1 with no value). Over amorphous materials of all sorts, they were 1% high and 2% for 50 bond lengths, and 1% high and 13% for 53 coordination numbers. No formation energy or thermal conductivity was compared.", "properties": {"density": {"bar": "met", "least_change_taken_as_resolved": "12%"}, "Young's modulus": {"bar": "missed, with an error in a change of 21% (23% among films), against a bar of 11% and 64% for predicting no change", "least_change_taken_as_resolved": "26%"}, "refractive index": {"bar": "missed, with an error in a change of 4.1% among films, against a bar of 3.5% and 19% for predicting no change", "least_change_taken_as_resolved": "7%"}, "dielectric constant κ": {"bar": "missed, with an error in a change of 37% (45% among films), against a bar of 15% and 90% for predicting no change", "least_change_taken_as_resolved": "57%"}, "Tauc gap": {"bar": "missed, with an error in a change of 23%, against a bar of 9% and 39% for predicting no change", "least_change_taken_as_resolved": "26%"}, "mean bond length": {"bar": "missed, with an error in a change of 2.7% among films, against a bar of 2% and 22% for predicting no change", "least_change_taken_as_resolved": "4%"}, "mean coordination number": {"bar": "missed, with an error in a change of 13% (15% among films), against a bar of 10% and 69% for predicting no change", "least_change_taken_as_resolved": "17%"}}}, "atoms_in_the_cell": {"Hf": 31, "O": 66, "Zr": 2}, "density_g_per_cm3": 9.473, "youngs_modulus_gpa": 156.815, "mean_coordination": 6.727, "mean_bond_length_angstrom": 2.122, "formation_energy_ev_per_atom": -3.733, "static_dielectric_constant": 20.813, "refractive_index": 2.124, "tauc_gap_ev": 5.386, "bulk_modulus_gpa": 139.563, "shear_modulus_gpa": 59.728, "electronic_dielectric_constant": 4.378, "hse06_gap_between_levels_at_gamma_ev": 5.461, "failures": [], "structure_from_the_learned_potential": {"cubic_cell_side_angstrom": 10.638, "positions_angstrom": {"Hf": [[0.537, 6.481, 6.432], [3.591, 0.745, 2.329], [8.703, 1.516, 5.378], [0.177, 6.446, 9.673], [0.258, 2.963, 7.854], [8.38, 8.432, 7.766], [5.304, 2.659, 7.928], [8.5, 8.864, 0.946], [3.053, 6.749, 1.073], [3.16, 8.213, 4.604], [0.388, 10.171, 6.737], [5.348, 8.735, 2.162], [6.57, 5.963, 2.837], [0.629, 8.29, 2.324], [3.115, 4.932, 5.709], [0.956, 10.027, 10.261], [10.445, 1.268, 2.679], [5.407, 2.937, 4.535], [8.132, 4.346, 8.142], [8.647, 0.954, 9.055], [3.236, 4.94, 9.014], [8.702, 3.9, 0.682], [6.143, 6.239, 6.279], [7.147, 1.121, 1.934], [3.355, 7.946, 7.723], [1.487, 2.198, 5.064], [8.971, 4.478, 4.443], [4.21, 10.04, 9.925], [1.903, 2.629, 0.218], [5.688, 10.256, 6.876], [4.97, 3.764, 0.973]], "O": [[2.172, 6.757, 9.75], [8.065, 0.128, 0.238], [4.122, 9.725, 3.425], [7.428, 4.999, 10.048], [3.25, 3.094, 4.636], [2.017, 6.406, 4.879], [1.594, 3.702, 9.145], [7.467, 10.27, 8.07], [8.649, 0.529, 3.508], [2.179, 8.798, 1.017], [5.6, 4.207, 2.855], [7.119, 9.722, 2.406], [5.072, 8.858, 8.446], [3.957, 9.405, 6.177], [8.841, 2.21, 1.78], [9.622, 1.253, 7.239], [7.458, 2.879, 4.489], [6.359, 7.816, 3.802], [4.674, 8.161, 0.27], [9.249, 8.308, 2.86], [5.022, 4.874, 5.123], [10.1, 9.904, 8.666], [6.352, 4.36, 7.194], [4.042, 7.212, 2.87], [7.363, 5.719, 4.774], [10.329, 8.138, 0.163], [0.578, 1.331, 9.669], [3.725, 3.858, 7.337], [1.516, 1.363, 6.894], [9.94, 6.05, 5.016], [8.295, 4.94, 2.477], [7.192, 0.099, 5.438], [0.526, 2.781, 1.484], [7.528, 6.456, 7.873], [7.807, 8.182, 9.762], [1.371, 6.516, 2.029], [1.492, 8.961, 3.918], [2.963, 4.734, 0.463], [6.863, 8.335, 6.285], [10.187, 7.458, 7.989], [1.577, 8.43, 6.571], [7.25, 2.329, 8.367], [10.563, 10.273, 1.457], [2.662, 0.616, 0.336], [5.4, 1.512, 3.079], [2.469, 9.465, 8.945], [9.306, 3.028, 9.406], [10.237, 5.059, 8.054], [0.013, 0.571, 4.99], [6.682, 2.725, 0.729], [5.137, 10.604, 1.04], [10.08, 5.228, 0.304], [4.519, 3.386, 9.649], [9.399, 9.095, 5.998], [4.712, 6.342, 8.674], [5.254, 1.634, 6.156], [1.174, 3.927, 6.161], [2.288, 6.001, 7.448], [4.224, 6.951, 6.086], [4.889, 0.731, 8.577], [10.263, 2.835, 4.164], [7.043, 7.392, 1.326], [1.846, 1.148, 3.271], [3.487, 2.608, 1.604], [9.033, 3.521, 6.41], [5.266, 5.769, 0.885]], "Zr": [[6.302, 6.781, 9.954], [7.934, 9.091, 4.386]]}}, "structure_relaxed_by_dft": {"cubic_cell_side_angstrom": 10.588, "positions_angstrom": {"Hf": [[0.517, 6.425, 6.384], [3.579, 0.753, 2.336], [8.683, 1.526, 5.377], [0.213, 6.385, 9.625], [0.229, 2.958, 7.821], [8.377, 8.391, 7.78], [5.263, 2.628, 7.857], [8.462, 8.78, 0.985], [3.075, 6.706, 1.062], [3.146, 8.217, 4.621], [0.409, 10.143, 6.745], [5.341, 8.704, 2.173], [6.342, 5.917, 2.954], [0.639, 8.207, 2.324], [3.124, 4.968, 5.603], [0.948, 9.987, 10.234], [10.421, 1.277, 2.664], [5.396, 2.95, 4.506], [8.069, 4.336, 8.062], [8.581, 0.959, 9.049], [3.205, 4.904, 8.913], [8.544, 3.896, 0.67], [6.114, 6.259, 6.255], [7.126, 1.105, 1.956], [3.297, 7.89, 7.743], [1.497, 2.237, 5.047], [8.915, 4.468, 4.336], [4.202, 10.004, 9.889], [1.955, 2.628, 0.175], [5.679, 10.192, 6.859], [4.965, 3.736, 0.865]], "O": [[2.236, 6.764, 9.66], [8.058, 0.091, 0.275], [4.074, 9.666, 3.414], [7.22, 4.899, 9.97], [3.273, 3.118, 4.596], [1.995, 6.409, 4.815], [1.495, 3.801, 9.123], [7.43, 10.201, 8.087], [8.636, 0.537, 3.505], [2.193, 8.735, 1.035], [5.587, 4.055, 2.752], [7.109, 9.67, 2.434], [5.054, 8.769, 8.431], [3.939, 9.384, 6.175], [8.811, 2.227, 1.766], [9.58, 1.219, 7.24], [7.437, 2.883, 4.462], [6.289, 7.825, 3.887], [4.654, 8.127, 0.27], [9.224, 8.248, 2.88], [5.035, 5.016, 4.866], [10.041, 9.854, 8.667], [6.313, 4.313, 7.036], [4.102, 7.121, 2.867], [7.38, 5.738, 4.79], [10.311, 8.084, 0.175], [0.612, 1.35, 9.592], [3.766, 3.896, 7.216], [1.527, 1.415, 6.89], [9.913, 6.024, 4.929], [8.129, 4.916, 2.456], [7.194, 0.107, 5.458], [0.605, 2.745, 1.473], [7.522, 6.409, 7.836], [7.789, 8.102, 9.762], [1.381, 6.427, 1.991], [1.478, 8.941, 3.901], [2.968, 4.705, 0.419], [6.852, 8.308, 6.308], [10.191, 7.434, 7.985], [1.593, 8.387, 6.529], [7.201, 2.317, 8.29], [10.534, 10.208, 1.476], [2.664, 0.597, 0.345], [5.396, 1.456, 3.128], [2.452, 9.442, 8.908], [9.23, 3.025, 9.359], [10.15, 5.053, 7.982], [0.039, 0.604, 5.009], [6.644, 2.62, 0.647], [5.137, 10.55, 1.054], [9.882, 5.261, 0.272], [4.302, 3.193, 9.565], [9.392, 9.049, 6.009], [4.722, 6.253, 8.601], [5.219, 1.607, 6.112], [1.172, 3.978, 6.112], [2.266, 5.971, 7.385], [4.182, 6.93, 6.08], [4.892, 0.702, 8.526], [10.238, 2.849, 4.129], [6.954, 7.343, 1.403], [1.857, 1.16, 3.288], [3.516, 2.6, 1.593], [9.012, 3.476, 6.382], [5.186, 5.743, 0.889]], "Zr": [[6.232, 6.769, 9.935], [7.928, 9.04, 4.401]]}}, "run_times": ["melt and quench on the learned potential PET-MAD-S 1.6, 6 runs (99 to 102 atoms): 4,427 to 6,131 s each on 4 vCPUs (AMD EPYC).", "r²SCAN+rVV10 relaxation in VASP, 6 runs (99 to 102 atoms): 251 to 1,139 s each on 16 vCPUs (AMD EPYC, Intel Xeon).", "r²SCAN response to a field in VASP, 4 runs (99 to 102 atoms): 1,539 to 1,996 s each on 16 vCPUs (AMD EPYC, Intel Xeon).", "r²SCAN+rVV10 force constants in VASP, 4 runs (99 to 102 atoms): 534 to 603 s each on 16 vCPUs (AMD EPYC, Intel Xeon).", "r²SCAN+rVV10 elastic constants in VASP, 6 runs (99 to 102 atoms): 820 to 1,295 s each on 16 vCPUs (AMD EPYC, Intel Xeon).", "HSE06 levels in VASP, 4 runs (99 to 102 atoms): 173 to 233 s each on 16 vCPUs (AMD EPYC, Intel Xeon).", "r²SCAN optical spectrum in VASP, 4 runs (99 to 102 atoms): 512 to 530 s each on 16 vCPUs (AMD EPYC, Intel Xeon)."]}